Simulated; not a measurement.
{"formula": "LaNi4Sn", "space_group": "Cmmm", "property": "relaxed structure and formation energy", "method": {"name": "r²SCAN", "program": "dft", "known_error": "On alloys and other crystals with few anions or none in our tests, it missed measured formation enthalpies by 0.05 eV per atom and volumes by 1.5% on average. Its competing phases and elements may have used any of our builds. Put on one zero, their energies agreed within 0.13 meV per atom in nine of ten, but about one magnetic run in fifty ended in another state."}, "notes": ["A learned potential took the relaxation's first steps, and DFT finished it. No distortion of lower symmetry was looked for, except any that an order of spins or orbitals brings, so the crystal may be unstable against one.", "The values with spin–orbit coupling rest on a further run, with no atom moved. All the others leave it out.", "The hull is built from a list of measured and predicted phases of these elements, in the same method. Most of those were relaxed by a learned potential and then loosely by DFT, which in a few left the potential's cell as it was.", "In our tests the cohesive energies of 22 transition metals missed by 0.4 eV per atom on average, and a compound carries its elements' errors in proportion.", "The states at the Fermi level are averaged over about 0.1 eV.", "A label such as Ni1 counts that element's sites, in the structure's order.", "The formation energy is relative to double hcp La, ferromagnetic fcc Ni and grey Sn.", "r²SCAN puts grey tin, the reference for Sn, about 0.1 eV per atom too far below white tin, the metal (against the real difference in Mehl et al., arXiv:2010.07168). So a metal's formation energy can be about 0.1 eV too high for each Sn atom, as our fit to measured intermetallics also finds, with a wide scatter. That changes its energy above the hull only where elemental Sn is a competing phase."], "values": {"formation_energy_eV_per_atom": -0.327, "energy_above_hull_meV_per_atom": 31, "cohesive_energy_eV_per_atom": 4.63, "band_gap_eV": 0.0, "states_at_fermi_level_per_eV_per_atom": 0.83, "unenhanced_sommerfeld_coefficient_mJ_per_K2_per_mol_of_atoms": 1.95, "density_g_per_cm3": 8.6, "volume_Å3_per_atom": 15.85, "magnetic_order": "none", "formation_energy_with_spin_orbit_eV_per_atom": -0.328, "band_gap_with_spin_orbit_eV": 0.0, "states_at_fermi_level_with_spin_orbit_per_eV_per_atom": 0.83, "dimensions_of_bonding": 3, "is_polar": false, "nearest_neighbours_Å": {"Ni–Ni": 2.5, "Ni–Sn": 2.57, "La–Ni": 2.77}, "neighbours": {"La": "14 Ni (2 at 2.77, 4 at 3.09 and 8 at 3.29 Å) and 4 Sn at 3.32 Å", "Ni1": "6 Ni (4 at 2.50 and 2 at 2.60 Å), 2 Sn at 2.57 Å and 4 La at 3.29 Å [icosahedron]", "Ni2": "6 Ni (4 at 2.50 and 2 at 2.83 Å), 2 Sn at 2.65 Å and 3 La (1 at 2.77 and 2 at 3.09 Å)", "Sn": "8 Ni (4 at 2.57 and 4 at 2.65 Å) and 4 La at 3.32 Å [distorted icosahedron]"}, "lowest_mixture_of_other_formulas": [{"formula": "LaNi5", "space_group": "P6/mmm", "share_of_atoms": 0.5, "formation_energy_eV_per_atom": -0.235}, {"formula": "LaNi2Sn2", "space_group": "P2_1/m", "share_of_atoms": 0.417, "formation_energy_eV_per_atom": -0.578, "structure_is_from": "OQMD"}, {"formula": "Ni", "share_of_atoms": 0.083}], "energy_above_that_mixture_meV_per_atom": 31}, "structure": {"cell": {"a": 5.204, "b": 8.868, "c": 4.122}, "sites": [["La", "2a", 0, 0, 0], ["Ni", "4f", 0.25, 0.25, 0.5], ["Ni", "4i", 0, 0.3121, 0], ["Sn", "2c", 0.5, 0, 0.5]], "relaxed_in": "r²SCAN", "before_relaxation": {"source": "a guess, made by putting other elements into another crystal's structure, and relaxing or resizing it with learned potentials", "space_group": "Cmmm", "cell": {"a": 5.164, "b": 8.949, "c": 4.118}, "sites": [["La", "2a", 0, 0, 0], ["Ni", "4f", 0.25, 0.25, 0.5], ["Ni", "4i", 0, 0.312, 0], ["Sn", "2c", 0.5, 0, 0.5]]}}, "notes_on_the_results": {"notes": ["Learned potentials relaxed some other structures of this formula and put them higher, and DFT didn't calculate them. The nearest is in space group F-43m, and is estimated to lie about 105 meV per atom higher.", "The relaxed crystal is itself among the listed phases, one built by analogy with a form of LaNi₄Si.", "No lower state came from starting with parallel or opposed spins."]}, "run_times": {"relaxation_and_ground_state": ["The learned potential PET-OMat, first guess at the structure, which DFT may not use (6 atoms): 9 s on 4 vCPUs (AMD EPYC).", "r²SCAN single point, 15 runs: from 7 s (6 atoms, 320 k-points, light settings) to 34 s (6 atoms, 320 k-points, spin-polarised, light settings) on 4 vCPUs (AMD EPYC), summing to 4.7 min.", "r²SCAN single point, 2 runs (12 atoms, 180 k-points, spin-polarised, light settings): 10 s each on 16 vCPUs (AMD EPYC).", "r²SCAN relaxation (6 atoms, 441 k-points, 6 steps): 27 s on 4 vCPUs (AMD EPYC).", "r²SCAN relaxation (6 atoms, 1,000 k-points, 4 steps): 15 s on 16 vCPUs (AMD EPYC).", "r²SCAN single point with band energies (6 atoms, 504 k-points, bands at 382 k-points): 9 s on 16 vCPUs (AMD EPYC).", "r²SCAN single point with density of states (6 atoms, 216 k-points, 1,728-point k-mesh for the density of states): 23 s on 4 vCPUs (AMD EPYC).", "r²SCAN+SOC single point with density of states (6 atoms, 216 k-points, 1,728-point k-mesh for the density of states): 20 s on 16 vCPUs (AMD EPYC).", "Together these used 40 vCPU-minutes."]}}